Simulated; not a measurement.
{"formula": "BaPd2In2", "space_group": "I4/mmm", "property": "plasma frequency and Fermi velocity", "method": {"name": "r²SCAN", "program": "The DFT code and BoltzTraP2 26.3.1", "known_error": "In our tests on 28 metals, its plasma frequencies missed the measured ones by 13% in the median and were mostly too high, most of all in the magnets Fe and FeSn, at 1.7 and 2.6 times the measured."}, "notes": ["BoltzTraP2 interpolated the bands from 380 irreducible k-points. The sums over the Fermi surface are at 300 K, without spin–orbit coupling. The plasma frequency is Drude's, unscreened. All electrons are taken to have one mean free path λ, which isn't calculated. Correlations that make electrons heavier are left out."], "caution": "The crystal's structure or ground state is in some doubt; see the notes after the results.", "values": {"plasma_frequency_eV": 4.5, "rms_fermi_velocity_1e5_m_per_s": 6.87, "resistivity_times_mean_free_path_1e-16_ohm_m2": 17.5, "lowest_plasma_frequency_eV": 3.99, "highest_plasma_frequency_eV": 4.74, "resistivity_times_mean_free_path_along_best_axis_1e-16_ohm_m2": 15.6, "resistivity_times_mean_free_path_along_worst_axis_1e-16_ohm_m2": 22.9}, "structure": {"cell": {"a": 4.931, "c": 10.446}, "sites": [["Ba", "2a", 0, 0, 0], ["Pd", "4d", 0, 0.5, 0.25], ["In", "4e", 0, 0, 0.3533]], "relaxed_in": "r²SCAN", "starting_structure": "a calculated one from the Open Quantum Materials Database"}, "ground_state": {"method": "r²SCAN", "program": "dft", "energy_above_hull_meV_per_atom": 41, "magnetic_order": "none"}, "notes_on_the_results": {"notes": ["The plasma frequency is 4.74 eV in the ab plane and 3.99 along c, with a root mean square of 4.50. On their own k-mesh, these sums have 0.42 states per eV and atom at the Fermi level.", "The resistivity times λ is 15.6 × 10⁻¹⁶ Ω m² in the ab plane and 22.9 along c, with a harmonic mean of 17.5.", "The remaining notes are on the crystal's structure and ground state.", "Another structure of this formula, one from Alexandria in space group P4/nmm, lies 23 meV per atom below the crystal."]}, "run_times": {"this_property": ["r²SCAN single point with band energies, 4 runs (5 atoms, 400 k-points): from 27 s (bands at 66 k-points) to 38 s (bands at 153 k-points) on 4 vCPUs (Intel Xeon), summing to 2.2 min.", "r²SCAN single point with band energies (5 atoms, 400 k-points, bands at 380 k-points): 10 s on 16 vCPUs (Intel Xeon).", "BoltzTraP2, band interpolation and Boltzmann transport, 3 runs (5 atoms): from 7 s (5 bands, 153 irreducible k-points) to 10 s (5 bands, 380 irreducible k-points) on 4 vCPUs (AMD EPYC), summing to 25 s.", "Together these used 13 vCPU-minutes."]}}